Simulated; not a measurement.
{"formula": "YMoN2", "space_group": "Pnma", "property": "band gap", "method": {"name": "HSE06, without phonons or spin–orbit coupling", "program": "dft", "known_error": "In our tests HSE06 closed several narrow gaps, of up to 0.3 eV, and an optical one of 0.75 eV. A zero can also be false where the real crystal has a lower symmetry."}, "notes": ["The calculation keeps the crystal's symmetry, so it could miss a gap that needs orbitals or charges to order, or atoms to pair."], "structure": {"cell": {"a": 5.705, "b": 3.189, "c": 10.548}, "sites": [["Y", "4c", 0.0777, 0.25, 0.1468], ["Mo", "4c", 0.4364, 0.25, 0.9083], ["N", "4c", 0.1649, 0.25, 0.7496], ["N", "4c", 0.2589, 0.25, 0.4928]], "relaxed_in": "r²SCAN", "starting_structure": "a calculated one from the Alexandria database"}, "values": {"band_gap_eV": 0.0}, "ground_state": {"method": "r²SCAN", "program": "dft", "energy_above_hull_meV_per_atom": 0, "band_gap_eV": 0.0, "magnetic_order": "none"}, "run_times": {"this_property": ["HSE06 single point with band energies (16 atoms, 135 k-points, bands at 7 k-points): 2.1 min on 16 vCPUs (AMD EPYC).", "HSE06 single point (16 atoms, 135 k-points): 55 s on 16 vCPUs (AMD EPYC).", "Together these used 48 vCPU-minutes."]}}